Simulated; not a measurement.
{"film": "amorphous In–Zn oxide (In:Zn = 5:1)", "defect": "one added H", "method": "Plane-wave PAW DFT in VASP 6.6.1, with the potentials In_d, Ga_d_GW, Zn, O and H, at 450 eV, in a periodic amorphous cell of about 72 metal atoms, made self-consistent at the one k-point (¼, ¼, ¼). Each run begins with a rough one in PBEsol, which in a charged cell gives a BRMIX warning, as it starts from neutral atoms. Every run is a single point at a structure that r²SCAN relaxed in our DFT code, in a cell that a learned potential had quenched. A defect's structure is a minimum from a search about one site. It needn't be the lowest there, nor its charge the stable one. The cell has one defect for about 100 O, and a uniform background cancels any charge. Its O are matched to the perfect film's by the least movement, which also names any vacant site, and a distance from the defect is from the nearest of that site and its H. r²SCAN and LAK are meta-GGAs, and HSE06 is a screened hybrid. A shift is a core electron's binding energy, as XPS sees it, less its element's mean in the perfect cell. An initial-state shift has no hole, and is that of the depth of r²SCAN's 1s level, for the metals too. A shift with the hole comes from the cost in total energy of taking an electron from one atom's O 1s, In 3d, Ga 2p or Zn 2p shell and out of the cell, while the valence electrons relax, without spin, and the atoms and the other core electrons are held. That cost less the 1s level's depth is set against its mean over eight O, or two atoms of that metal, drawn at random from the perfect cell, and the difference is added to the initial-state shift. A defect's cell is aligned with the perfect one on the levels of the half of the atoms that lie furthest from the defect. The atoms described are any hydroxyl's O, the nearest metal to any H on metal and, where electrons are trapped, the nearby metal or pair of metals whose spheres gain most s electrons in r²SCAN. Beside an H, those must also match the metals that hold the electrons in our DFT code. If that leaves no O or no metal, the most changed one is added, which is that within 4 Å whose 1s level the defect moves most, up or down. In, Ga and Zn count as bonded to O within 2.65, 2.35 and 2.5 Å, and to H within 2.45, 2.2 and 2.25, and H to O within 1.3.", "film's_making": "The film is modelled by 7 cubic, periodic and stoichiometric cells of 174 atoms, with no surface and no hydrogen of their own. A learned potential cooled each from a melt, at 30 K/ps from 1,900 to 700 K, at no pressure. Most compositions were cooled more slowly, but those like this one then tend to crystallise. 1 more of this film's cells was dropped for beginning to crystallise. r²SCAN relaxed the cells to zero pressure, though a cube keeps a shear stress of about 1 GPa, and aged them: it put a vacancy (neutral, and +2) or a proton at each O, or a hydride beside each metal atom, relaxed, undid that and relaxed again, and kept any form that was over 0.04 eV lower with no O–O or metal–metal bond. A wider search can still find lower ones. A sputtered or ALD film isn't made so, and its structure may differ.", "known_errors": "An initial-state shift can have the wrong sign beside a defect: in our first 450 or so defects, r²SCAN's hole added 0.4 to 1.0 eV at a hydroxyl, and took 0.3 to 1.0 eV from a metal with trapped electrons, 0.2 ± 0.1 from a hydride's metal and 0.1 ± 0.2 from an O beside a vacancy. Beside a charged defect that was alone, with no free carriers, the shifts would be roughly 0.2 eV higher for each positive charge and lower for each negative one, which can be 100% of them, and that isn't added. The few drawn atoms leave the zero of the shifts with a hole unsure by about 0.04 eV, or 8% of a shift of 0.5 eV. In five defects' cells, a cutoff of 600 eV or four k-points moved r²SCAN's shifts by at most 0.01 eV, or 2% of their mean size. Between gases, such shifts were within about 5% of those of PySCF with all electrons, though each metal had only two or three gases. No larger cell was tried, and no second code has repeated a film.", "lab_check": "Against hydroxyls' measured O 1s shifts in eight crystalline hydroxides and oxyhydroxides, r²SCAN's were 14% (0.16 eV) off on average, mostly too small, which passes our bar of 25%. LAK's and HSE06's were 12% off. In amorphous InGaZnO₄, ZnGa₂O₄ and ZnAl₂O₄, seven separations of O 1s from a metal's line, less the same in that metal's own oxide, were 92% (0.23 eV) off in r²SCAN, which misses that bar, though the sources themselves scatter by 0.1 to 0.3 eV. The shifts of metal–metal bonds in GaSe and InSe had the right sign and were 33% too small, but are too few for a test. No shift at a vacancy or a hydride was checked.", "series": "XPS shifts: added H atoms in amorphous In–Zn oxide (In:Zn = 5:1)", "cell": {"name": "cell 4, site 96", "atoms_with_no_defect": "In60 Zn12 O102", "side_Å": 13.25, "film's_density_g/cm³": 6.63}, "charge": "−1", "hydrogen_is": "a hydroxyl", "atoms_within_4_Å_of_the_defect_or_described_below,_by_their_numbers_in_this_cell,_xyz_in_Å": "H 174: 0.00 0.00 0.00; O 96: 0.07 0.95 -0.29; O 84: 0.27 -1.47 0.46; In 54: 2.12 -1.44 -0.63; In 50: -1.72 2.07 0.03; In 11: 1.79 2.02 0.44; O 103: -1.34 1.54 2.16; In 38: -0.22 -0.01 2.98; In 36: -0.88 -2.88 -0.63; O 90: 1.89 -0.44 -2.42; O 120: -3.06 0.41 -0.44; O 160: -1.24 -1.76 -2.34; O 124: 1.88 0.81 2.44; O 136: 3.34 0.38 0.00; O 95: -0.98 1.00 -3.11; Zn 63: 0.82 -2.80 1.89; O 132: 0.04 3.46 0.60; O 154: -2.14 -0.95 2.71; In 59: -2.70 -0.28 -2.39; In 20: 0.19 -0.83 -3.54; O 153: 1.99 2.60 -1.63; Zn 69: 0.37 2.42 -2.79; O 151: 2.81 -2.31 1.22; O 165: -2.71 -2.71 0.33; In 30: -3.61 -0.94 1.10; O 87: 1.60 -3.28 -1.59; In 48: -3.35 3.96 -1.71", "about_this_form": ["In r²SCAN this form's highest filled level lies over the conduction edge or within 0.3 eV of it, so in a larger cell the band may take its electrons.", "Its H is bonded as at charge +1, and metals nearby trap the two further electrons. Except in Ga-rich films with no In, such forms nearly always lie over their site's form at +1 in HSE06, even with the Fermi level at the conduction edge.", "The film doesn't go back once this defect is undone, so its changes include a lasting rearrangement."], "atoms": [{"line": "O 1s of atom 96", "is": "a hydroxyl's O", "neighbours_(and_how_many_O_each_metal_has)": "In at 2.14 Å (5 O), In at 2.15 Å (6 O); H at 1.000 Å", "from_the_defect_Å": 1.0, "in_the_perfect_film": "Zn at 2.03 Å (5 O), In at 2.20 Å (5 O), In at 2.23 Å (5 O), In at 2.32 Å (6 O)", "moved_from_there_Å": 2.85, "initial-state_shift_in_r²SCAN_eV": -0.34, "of_which_the_change_from_the_perfect_film_eV": -0.02, "shift_with_the_hole_eV": {"r²SCAN": 0.27, "LAK": 0.36, "HSE06": 0.21}}, {"line": "In 3d of atom 50", "is": "a metal with a share of the trapped electrons", "neighbours": "O at 2.14, 2.18, 2.23, 2.32 and 2.45 Å; nearest metal In at 3.03 Å", "from_the_defect_Å": 2.69, "in_the_perfect_film": "O at 2.12, 2.15, 2.19, 2.21, 2.32 and 2.37 Å; nearest metal Zn at 2.99 Å", "moved_from_there_Å": 1.67, "s_electrons_gained_in_r²SCAN": 0.11, "initial-state_shift_in_r²SCAN_eV": 0.22, "of_which_the_change_from_the_perfect_film_eV": 0.06, "shift_with_the_hole_eV": {"r²SCAN": -0.55, "LAK": -0.61, "HSE06": -0.65}}, {"line": "In 3d of atom 48", "is": "a metal with a share of the trapped electrons", "neighbours": "O at 2.14, 2.16, 2.17 and 2.18 Å; nearest metal In at 3.05 Å", "from_the_defect_Å": 5.47, "in_the_perfect_film": "O at 2.07, 2.12, 2.17, 2.18 and 2.23 Å; nearest metal Zn at 2.84 Å", "moved_from_there_Å": 0.31, "s_electrons_gained_in_r²SCAN": 0.07, "initial-state_shift_in_r²SCAN_eV": 0.24, "of_which_the_change_from_the_perfect_film_eV": -0.08, "shift_with_the_hole_eV": {"r²SCAN": -0.47, "LAK": -0.55, "HSE06": -0.54}}], "other_atoms_within_4_Å": {"columns": "the atom (and its neighbours), its distance from the defect in Å, its initial-state shift in r²SCAN, and the change in that from the perfect film, in eV", "rows": ["O 84 (In2Zn, was In3) 1.56 -0.43 -0.21", "In 54 (5 O) 2.64 0.14 0.56", "In 11 (6 O) 2.73 -0.17 -0.17", "O 103 (In4) 2.97 -0.14 -0.43", "In 38 (5 O, was 4 O) 2.99 -0.02 -0.37", "In 36 (5 O, was 6 O) 3.08 -0.12 -0.05", "O 90 (In3) 3.10 -0.12 0.41", "O 120 (In3Zn) 3.12 0.40 0.25", "O 160 (In3) 3.18 0.20 0.12", "O 124 (In4, was In3) 3.19 0.15 0.31", "O 136 (In3Zn, was In4) 3.36 0.30 0.41", "O 95 (In3Zn, was In4Zn) 3.41 0.09 -0.18", "Zn 63 (5 O, was 4 O) 3.47 0.09 -0.45", "O 132 (In4) 3.51 0.07 0.32", "O 154 (In3, was In4) 3.59 -0.81 -1.09", "In 59 (5 O, was 6 O) 3.61 0.11 0.07", "In 20 (5 O, was 6 O) 3.64 0.42 0.31", "O 153 (In2Zn2, was In3Zn) 3.65 -0.46 -0.31", "Zn 69 (4 O) 3.71 0.07 -0.09", "O 151 (In3Zn) 3.84 0.16 0.09", "O 165 (In3Zn) 3.85 -0.14 -0.05", "In 30 (6 O) 3.89 -0.48 0.02", "O 87 (In3, was In4) 3.98 -0.11 0.11"]}, "initial-state_shifts_in_r²SCAN_of_the_cell's_101_O_other_than_a_hydroxyl's": {"mean_change_from_the_perfect_film_of_the_14_within_4_Å_eV": -0.02, "greatest_eV": {"here": 0.79, "at_the_same_sites_in_the_perfect_film": 0.88}, "number_over_+0.8_eV": {"here": 0, "at_the_same_sites_in_the_perfect_film": 1}}, "rough_addition_to_the_shifts_beside_the_defect_if_it_were_alone,_with_no_background_or_free_carriers,_as_a_point_charge_in_the_film's_calculated_static_permittivity_eV": -0.17, "mean_seconds_for_one_hole_on_16_vCPUs,_with_the_last_two_starting_from_r²SCAN's_orbitals": {"the start in PBEsol": 227, "r²SCAN": 373, "LAK": 515, "HSE06": 2098}, "run_times": ["r²SCAN ground state, with core levels and field gradients, in VASP, 2 runs (174 to 175 atoms): 573 to 1,197 s each on 16 vCPUs (Intel Xeon).", "single points with a core hole in r²SCAN, then LAK, then HSE06, in VASP, 3 runs (175 atoms): 2,531 to 4,348 s each on 16 vCPUs (AMD EPYC, Intel Xeon).", "LAK ground state, with core levels and field gradients, in VASP (175 atoms): 523 s on 16 vCPUs (Intel Xeon).", "HSE06 ground state, with core levels and field gradients, in VASP (175 atoms): 3,525 s on 16 vCPUs (Intel Xeon)."]}